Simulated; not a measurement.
{"formula": "RbCmSe4", "space_group": "P4/nbm", "property": "magnetocrystalline anisotropy and orbital moments", "method": {"name": "r²SCAN with spin–orbit coupling, in the projected form, self-consistently", "program": "dft", "known_error": "On insulators with first-row d³ or high-spin d⁵ ions in our tests, it missed the measured anisotropy by up to 0.35 meV per magnetic atom. On eight of those in the DFT code, second variation missed by up to 0.13 meV, which was half of that crystal's measured value, and gave the wrong sign for one with a tiny anisotropy. r²SCAN has no unique form for spins that can tilt. On 60 random magnets with small cells, in the DFT code but with older PAW data and coarser k-meshes, the spin–orbit part in its multicollinear form, which we trust less, differed from the projected form's by a median of 21%, and had the other sign for 6."}, "notes": ["In the calculated order, spins are opposed in all of the Cm–Cm pairs at 4.47 Å and in none at 6.32 Å. The real crystal's pattern can be another.", "The anisotropy is for 0 K, and includes the dipolar energy.", "The remaining notes are on the crystal's structure and ground state.", "Nearly all the compounds of Cm from which the hull is built are copies of like elements' compounds, so a missing competing phase is likelier than usual.", "r²SCAN+rVV10 can choose the wrong magnetic order, or give one to a crystal that really has none."], "caution": "The crystal's structure or ground state is in some doubt; see the notes after the results.", "structure": {"origin_choice": 2, "cell": {"a": 6.319, "c": 8.538}, "sites": [["Rb", "2a", 0.25, 0.25, 0], ["Cm", "2b", 0.25, 0.25, 0.5], ["Se", "8m", 0.1157, 0.8843, 0.2955]], "relaxed_in": "r²SCAN+rVV10", "starting_structure": "a guess, made by putting other elements into another crystal's structure, with its cell estimated from like compounds, by learned potentials and a fit to DFT's volumes"}, "values": {"anisotropy_constant_MJ_per_m3": -0.56, "anisotropy_energy_meV_per_magnetic_atom": -0.6, "easy_plane_at_right_angles_to": "c", "direction_is_clear_of_the_known_error": true}, "ground_state": {"method": "r²SCAN+rVV10", "program": "dft", "energy_above_hull_meV_per_atom": 0, "magnetic_order": "antiferromagnetic"}, "notes_on_the_results": {"notes": ["The anisotropy is from self-consistent runs with spin–orbit coupling, which is too strong in a 5f shell for second variation. In r²SCAN, without the coupling, the spin moments within atomic spheres are Cm ±6.80 μB. Without spin–orbit coupling, and on a rough k-mesh, the gap is about 1.1 eV. With the coupling, the narrowest in the self-consistent runs is 0.90 eV.", "The spins lie in the plane at right angles to c. Along c they cost 0.60 meV per magnetic atom more, so K = −0.56 MJ/m³, to within about 0.01 from the k-points. Within the plane, [110] is easier than a by 0.09 meV per magnetic atom.", "The half-filled 5f shell's orbital moment isn't found here, so no magnetisation, anisotropy field or hardness is given. None of our tests had such a shell.", "The dipolar part is summed over the spin density of the run without spin–orbit coupling. It leaves out each atom's field on itself, taking an atom to be all the points that lie nearest to it.", "In its projected form, r²SCAN sees the spin density only along the direction that is being tested, so a tilt of the spins away from that direction has no exchange field.", "The finest k-mesh has 245 points, with a smearing of 0.05 eV. The directions are compared by their free energies at that smearing. The PAW data and the cutoff, of 528 eV, are the defaults of the DFT code.", "The remaining notes are on the crystal's structure and ground state.", "At its size, the gap in r²SCAN+rVV10 is typically 20 to 40% too narrow, by our tests, and can be under half the real one."]}, "run_times": {"this_property": ["r²SCAN single point (12 atoms, 54 k-points, spin-polarised): 16 s on 16 vCPUs (Intel Xeon).", "NumPy and SciPy, dipolar sum over the spin density: 5 s on 16 vCPUs (Intel Xeon).", "r²SCAN single point with force-theorem magnetic anisotropy, continued from the converged state (12 atoms, 54 k-points, spin-polarised): 70 s on 16 vCPUs (Intel Xeon).", "r²SCAN+SOC single point, 6 runs (12 atoms, non-collinear): from 69 s (54 k-points) to 8.8 min (245 k-points) on 16 vCPUs (Intel Xeon), summing to 29 min.", "Together these used 8.2 vCPU-hours."]}}